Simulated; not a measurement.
{"formula": "Th6Sb3AsP2", "space_group": "C2/m", "property": "electric field gradients and quadrupole couplings", "method": {"name": "r²SCAN+rVV10", "program": "dft", "known_error": "In our tests on 74 crystals, 83 quadrupole couplings of various elements lay typically 10% from the measured ones, and within 25% four times in five, though small ones can be far off."}, "notes": ["The gradients are for atoms at rest. Vzz is the tensor's principal value of largest size. A coupling is the size of eQVzz/h, for the isotope's tabulated quadrupole moment Q (Stone, IAEA, INDC(NDS)-0833, 2021). A site's number counts its element's sites in the structure's order.", "Spin–orbit coupling is left out, which can move the gradients at and beside Th and Sb. In our tests it moved some heavy elements' by next to nothing, and Bi's in Bi₂Se₃ by over half.", "We haven't compared a gradient at Th1 and Th2 with measurement, so the known error doesn't cover it."], "caution": "Some of these results are doubtful; see the notes after them.", "values": {"sites": {"Th1": {"Vzz_1e21_V_per_m2": 2.26, "asymmetry": 0.3, "isotope": "229Th", "quadrupole_coupling_size_MHz": 170, "highest_NQR_line_MHz": 50.1}, "Th2": {"Vzz_1e21_V_per_m2": 2.17, "asymmetry": 0.65, "isotope": "229Th", "quadrupole_coupling_size_MHz": 164, "highest_NQR_line_MHz": 45.8}, "Sb1": {"Vzz_1e21_V_per_m2": -2.9, "asymmetry": 0.15, "isotope": "121Sb", "quadrupole_coupling_size_MHz": 38.0, "highest_NQR_line_MHz": 11.4}, "Sb2": {"Vzz_1e21_V_per_m2": -1.59, "asymmetry": 0.84, "isotope": "121Sb", "quadrupole_coupling_size_MHz": 20.9, "highest_NQR_line_MHz": 5.68}, "As": {"Vzz_1e21_V_per_m2": 0.64, "asymmetry": 0.66, "Vzz_axis": "at 73° to its shortest bond (to Th)", "isotope": "75As", "quadrupole_coupling_size_MHz": 4.78, "highest_NQR_line_MHz": 2.56}, "P": {"Vzz_1e21_V_per_m2": 0.16, "asymmetry": 0.27}}}, "structure": {"cell": {"a": 7.443, "b": 12.895, "c": 7.596, "beta": 109.06}, "sites": [["Th", "4i", 0.2312, 0, 0.717], ["Th", "8j", 0.2437, 0.3295, 0.7196], ["Sb", "2a", 0, 0, 0], ["Sb", "4g", 0, 0.3362, 0], ["As", "2d", 0, 0.5, 0.5], ["P", "4h", 0, 0.1672, 0.5]], "relaxed_in": "r²SCAN+rVV10", "starting_structure": "a calculated one from the Alexandria database"}, "ground_state": {"method": "r²SCAN+rVV10", "program": "dft", "energy_above_hull_meV_per_atom": 0, "magnetic_order": "none"}, "notes_on_the_results": {"notes": ["By Löwdin's projections, As's p orbital along the axis of Vzz holds 1.28 electrons, and the two across it 1.26 each on average. These counts move charge from anions to cations, so they compare only between sites with like neighbours, and to about 0.03 electron. In our tests an imbalance of under 0.2 electron followed the gradient poorly.", "At Th1, Th2, Sb1, Sb2 and P, a coarser mesh of k-points may change the gradient by up to a quarter, or by 0.04 × 10²¹ V/m² where it is small.", "Where the asymmetry is near 1, Vzz's sign and axis say little."]}, "run_times": {"this_property": ["r²SCAN+rVV10 single point with electric field gradients, 2 runs (12 atoms): 14 s (294 k-points) and 17 s (576 k-points) on 16 vCPUs.", "r²SCAN+rVV10 single point (12 atoms, 294 k-points): 20 s on 16 vCPUs (Intel Xeon).", "Together these used 14 vCPU-minutes."]}}